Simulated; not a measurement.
{"formula": "Cr2Mn4Zn3N3", "space_group": "C2/c", "property": "electric field gradients and quadrupole couplings", "method": {"name": "r²SCAN", "program": "dft", "known_error": "In our tests on 74 crystals, none a known magnet or with a U, 83 quadrupole couplings lay typically 10% from the measured ones, but small ones can be far off, and in four salts with nearly degenerate d orbitals Fe's Mössbauer splittings were mostly 1.6 to 3 times too large."}, "notes": ["The gradients are for atoms at rest. Vzz is the tensor's principal value of largest size. A coupling is the size of eQVzz/h, for the isotope's tabulated quadrupole moment Q (Stone, IAEA, INDC(NDS)-0833, 2021). A site's number counts its element's sites in the structure's order.", "The gradients are those of the magnetic state, whose order, uneven filling of the orbitals or slight distortion can give a site a gradient or an asymmetry that the structure's symmetry forbids. Where it makes a site's atoms differ, the largest is given. An NQR line leaves out the hyperfine field of that order, which would split it.", "The remaining notes are on the crystal's structure and ground state.", "r²SCAN can give a metal moments that are too large, or that the real one lacks, and can choose the wrong order.", "r²SCAN's large moments on Mn made several metals' volumes over 5% too large in our tests."], "values": {"sites": {"Cr": {"Vzz_1e21_V_per_m2": 0.75, "asymmetry": 0.21, "isotope": "53Cr", "quadrupole_coupling_size_MHz": 2.71, "highest_NQR_line_MHz": 1.36}, "Mn1": {"Vzz_1e21_V_per_m2": 1.15, "asymmetry": 0.36, "Vzz_axis": "towards a neighbouring N", "isotope": "55Mn", "quadrupole_coupling_size_MHz": 9.2, "highest_NQR_line_MHz": 2.7}, "Mn2": {"Vzz_1e21_V_per_m2": 0.82, "asymmetry": 0.24, "Vzz_axis": "towards a neighbouring N", "isotope": "55Mn", "quadrupole_coupling_size_MHz": 6.57, "highest_NQR_line_MHz": 1.95}, "Zn1": {"Vzz_1e21_V_per_m2": -6.14, "asymmetry": 0.04, "isotope": "67Zn", "quadrupole_coupling_size_MHz": 18.1, "highest_NQR_line_MHz": 5.43}, "Zn2": {"Vzz_1e21_V_per_m2": -6.06, "asymmetry": 0.06, "isotope": "67Zn", "quadrupole_coupling_size_MHz": 17.9, "highest_NQR_line_MHz": 5.35}, "N1": {"Vzz_1e21_V_per_m2": 1.44, "asymmetry": 0.53, "isotope": "14N", "quadrupole_coupling_size_MHz": 0.712, "highest_NQR_line_MHz": 0.627}, "N2": {"Vzz_1e21_V_per_m2": 0.71, "asymmetry": 0.65, "isotope": "14N", "quadrupole_coupling_size_MHz": 0.351, "highest_NQR_line_MHz": 0.32}}}, "structure": {"cell": {"a": 8.572, "b": 4.991, "c": 13.614, "beta": 102.23}, "sites": [["Cr", "8f", 0.0559, 0.085, 0.9125], ["Mn", "8f", 0.1122, 0.4197, 0.0882], ["Mn", "8f", 0.2196, 0.4139, 0.4117], ["Zn", "4e", 0, 0.5844, 0.25], ["Zn", "8f", 0.1661, 0.0826, 0.2493], ["N", "4c", 0.25, 0.25, 0], ["N", "8f", 0.0805, 0.2415, 0.4999]], "relaxed_in": "r²SCAN", "starting_structure": "a calculated one from the Open Quantum Materials Database"}, "ground_state": {"method": "r²SCAN", "program": "dft", "energy_above_hull_meV_per_atom": 69, "magnetic_order": "antiferromagnetic"}, "notes_on_the_results": {"notes": ["By Löwdin's projections, Mn1's d orbitals hold 5.59 electrons, and dxy + dx²−y² − (dxz + dyz)/2 − dz² is +0.02, with z along the axis of Vzz; Mn2's d orbitals hold 5.59 electrons, and dxy + dx²−y² − (dxz + dyz)/2 − dz² is +0.02, with z along the axis of Vzz. These counts move charge from anions to cations, so they compare only between sites with like neighbours, and to about 0.03 electron. A positive imbalance makes Vzz more positive, but uneven p orbitals, which aren't counted, often outweigh it.", "At Cr, Zn1, Zn2, N1 and N2, a coarser mesh of k-points may change the gradient by up to a quarter, or by 0.04 × 10²¹ V/m² where it is small."]}, "run_times": {"this_property": ["r²SCAN single point with electric field gradients, 2 runs (24 atoms, spin-polarised): 4.8 min (300 k-points) and 10 min (676 k-points) on 16 vCPUs (Intel Xeon).", "r²SCAN single point (24 atoms, 300 k-points, spin-polarised): 1.8 min on 16 vCPUs (AMD EPYC).", "Together these used 4.5 vCPU-hours."]}}